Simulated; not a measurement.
{"series": "Guests making the same hops into vacancies of amorphous Ti₄₇N₃₃O₂₀, in which only the guest changes", "guest": "Ga", "host": "amorphous Ti₄₇N₃₃O₂₀", "what": "One Ga atom on a site of Ti, hopping into a vacancy of that site's element beside it. A real glass needn't diffuse by vacancies, which can close up, above all when it's warm.", "method": "Plane-wave PAW DFT in our DFT code, in neutral cells at the host's own lattice, with a Gaussian smearing of 0.1 eV and no vibrational terms. r²SCAN relaxed the atoms to about 0.025 eV/Å, and ran climbing-image elastic bands to 0.06, at the one k-point (¼, ¼, ¼) and without the program's default test that a top has only one unstable direction. Its energies are single points with a search for lower electronic states, on a shifted 2×2×2 mesh, with a smooth cutoff centred on 540 eV, and are extrapolated to no smearing. PBEsol and RPBE have the same structures, scaled to the host's volume in that functional, with no relaxation or search of their own, so a very low barrier can come out negative. They start from r²SCAN's state, or for a foreign guest from V to Ni afresh, with a moment on it.", "search": "The learned potential PET-MAD-S 1.6 tried 24 random vacancies, each with up to three of its nearest like atoms. 20 stayed open at both ends of a hop with a barrier, and each took its easiest such hop. r²SCAN ran 12 of them for the host's own atom, and these are among those that it confirmed. So they aren't a fair sample of all its sites, and probably favour that atom over a guest. A guest starts from that atom's band. The potential also relaxed three bowed paths for it, and r²SCAN ran the lowest that went another way, if that was about as low. Other neighbours' hops, and the vacancy's way back round the guest, weren't tried.", "definitions": "The substitution energy is that of exchanging a host atom for the guest, with both elements as reservoirs. It and the binding count from any lower state to which the host relaxed once its atom was put back (host_settled_by_eV). A vacancy's formation energy is against its own element too. The binding is positive where the guest makes the vacancy cheaper to form. The barrier is the path's top over its start. The activation over the host's own atom is the guest's barrier, less that atom's on the same hop and less the binding. An element's reference is its crystal, relaxed in each functional: orthorhombic (α) Ga; hexagonal close-packed Ti. A rate is (kT/h) exp(−barrier/kT), with that prefactor assumed, for a guest that is already at the start. It ignores the hop back, and so is no rate of diffusion. Neighbours lie within 0.45 Å of the sum of the two covalent radii. Charges and volumes are Bader's, and are null where the program warned of unstable basins at or beside the guest, and for Be, whose charges proved erratic. Moments are Hirshfeld's, and in a host that is otherwise no magnet a small one on the cell alone may be an artefact. atoms_near lists those within 3.6 Å of the guest, by their x, y and z from it in Å. band is at the one k-point, and gives each image's distance of the guest from its start in Å, and its energy in eV. Of the other bands, an unfinished one was usually stopped as too high, so its top is no saddle, and one to no well ends under 0.05 eV below its top. band's_warnings are the program's own codes. estimated_change_at_a_relaxed_volume_eV comes from the pressures and the bulk modulus, and isn't included in any value.", "lab_check": "This sort of host hasn't been checked. In metallic glasses, changes between guests in the main method's mean activation over the host's own atom missed those in measured activation energies of diffusion by 105% of their size.", "known_errors": "Sites differ, and one guest's barriers in one host scatter by a median 60% of their mean. A missed path leaves a barrier too high. Twice as many bowed paths from another seed moved 48 barriers by a mean of 0.000 eV (0.0% of their mean size). Going from the one k-point to the mesh moved 1309 barriers of voids and vacancies by a mean of 0.05 eV (5% of their mean size), and a 3×3×3 mesh then moved 16 voids' barriers by a mean of 0.02 eV (1% of their mean size). VASP's r²SCAN, on the same structures, differed from 23 barriers by a mean of 0.005 eV (0.5% of their mean size). The test of a top's order left 13 voids' barriers unchanged, 12 of them in metallic glasses. Three more, in trial cells of nitrides, gave no comparison, as the repeat found a lower start. No larger cell was tried.", "the_host": {"cells": "3 periodic cells with no surface, chosen from four or five for a low energy and no strong Bragg peak, though so small a cell can be partly ordered or demixed. Learned potentials quenched them from the melt (NEP89, under 1 GPa, at about 400 K/ps; PET-MAD-S 1.6 at about 700 K/ps), with springs to keep hot anions from pairing. The learned PET-MAD-S 1.6 annealed each briefly and kept whichever of 400 or more local disturbances, swaps of unlike atoms among them, lowered it, and r²SCAN relaxed it to about zero stress. Such a glass can still settle further, and a deposited film can be more porous, less pure or crystalline.", "atoms_in_a_cell": {"N": 40, "O": 24, "Ti": 56}, "in_r²SCAN_without_spin": {"density_g_cm3": 4.66, "one_cell's_rough_bulk_modulus_GPa": 180, "states_at_the_Fermi_level_per_eV_and_atom": 0.39, "mean_Bader_charges_e": {"N": -1.72, "O": -1.32, "Ti": 1.79}}}, "over_the_hops": {"on_Ti_sites": {"substitution_energy_eV": {"count": 4, "mean": {"r²SCAN": 3.94, "PBEsol": 3.91, "RPBE": 3.69}, "r²SCAN's_range": [3.59, 4.19], "r²SCAN's_standard_error": 0.14, "methods'_agreement_beyond_0.05_eV": {"on_each_member's_sign": {"agree": 4, "disagree": 0}, "on_each_pair's_order": {"agree": 6, "disagree": 0}}}, "activation_over_the_host's_own_atom_eV": {"count": 2, "mean": {"r²SCAN": -0.82, "PBEsol": -0.81, "RPBE": -0.67}, "r²SCAN's_range": [-0.87, -0.78], "r²SCAN's_standard_error": 0.05, "methods'_agreement_beyond_0.05_eV": {"on_each_member's_sign": {"agree": 2, "disagree": 0}, "on_each_pair's_order": {"agree": 0, "disagree": 1}}}}}, "hops": [{"hop": 1, "cell": 1, "between_sites_of": "Ti", "substitution_energy_eV": {"r²SCAN": 3.83, "PBEsol": 3.71, "RPBE": 3.55}, "activation_over_the_host's_own_atom_eV": {"r²SCAN": -0.78, "PBEsol": -0.86, "RPBE": -0.66}, "barrier_of_the_host's_own_atom_eV": {"r²SCAN": 1.15, "PBEsol": 1.36, "RPBE": 1.15}, "vacancy's_formation_energy_with_no_guest_eV": {"r²SCAN": 2.46, "PBEsol": 2.42, "RPBE": 1.74}, "in_r²SCAN": {"with_no_vacancy": {"distance_from_the_site_Å": 0.3, "neighbours": {"N": {"count": 3, "shortest_Å": 1.97, "mean_Å": 2.05}, "O": {"count": 1, "shortest_Å": 2.18, "mean_Å": 2.18}, "Ti": {"count": 7, "shortest_Å": 2.65, "mean_Å": 2.93}}, "charge_e": 1.08, "volume_Å³": 11.6, "moment_μB": 0.0, "cell's_moment_μB": 0.9}, "at_the_start": {"neighbours": {"N": {"count": 3, "shortest_Å": 2.02, "mean_Å": 2.09}, "O": {"count": 2, "shortest_Å": 1.95, "mean_Å": 1.97}, "Ti": {"count": 5, "shortest_Å": 2.69, "mean_Å": 2.96}}, "charge_e": 1.74, "volume_Å³": 8.8, "moment_μB": 0.0, "cell's_moment_μB": 0.2, "atoms_near": "O 1.41 -1.04 0.86; O 0.07 1.92 -0.44; N -1.65 0.18 1.15; N 0.73 -0.34 -1.88; N -0.56 -2.08 -0.44; Ti -0.59 1.37 -2.23; Ti 1.45 -2.22 -1.18; Ti -2.36 -1.90 0.30; Ti 0.36 -2.67 1.46; Ti -1.08 -1.56 -2.45; N 1.00 1.43 2.69; O 2.63 1.86 0.57; Ti -1.49 -1.04 2.77; Ti -3.18 0.53 -1.04; Ti -1.05 1.78 2.77; Ti 1.31 2.96 1.29"}, "at_the_top": {"neighbours": {"N": {"count": 1, "shortest_Å": 1.98, "mean_Å": 1.98}, "O": {"count": 2, "shortest_Å": 1.87, "mean_Å": 1.87}, "Ti": {"count": 3, "shortest_Å": 2.78, "mean_Å": 2.96}}, "charge_e": 1.83, "volume_Å³": 9.0, "moment_μB": 0.0, "cell's_moment_μB": 0.8, "atoms_near": "O -0.49 1.71 -0.56; O 0.93 -1.40 0.83; N 0.16 -0.61 -1.87; O 1.91 1.35 0.55; N -2.15 -0.11 1.15; N -1.09 -2.42 -0.49; Ti -1.24 1.03 -2.27; N 0.45 1.07 2.70; Ti 0.88 -2.56 -1.22; Ti 0.82 2.70 1.37; Ti -0.19 -2.97 1.41; Ti -1.59 1.44 2.71; Ti -1.62 -1.89 -2.47; Ti 2.42 0.76 2.43; Ti -2.86 -2.16 0.25"}, "moving_most_across_the_top": "the guest", "at_the_end": {"neighbours": {"N": {"count": 1, "shortest_Å": 2.01, "mean_Å": 2.01}, "O": {"count": 2, "shortest_Å": 1.97, "mean_Å": 2.02}, "Ti": {"count": 5, "shortest_Å": 2.72, "mean_Å": 3.01}}, "charge_e": 1.07, "volume_Å³": 13.2, "moment_μB": 0.0, "cell's_moment_μB": 1.0}, "jump_Å": 2.8, "neighbours_left_behind": 8, "other_atoms_that_moved_over_1_Å": [], "band": [[0.0, 0.0], [0.2, 0.08], [0.6, 0.31], [1.2, -0.15], [1.7, -0.2], [2.2, 0.21], [2.6, 0.15], [2.8, 0.1]], "band's_warnings": ["neb_end_point"], "moved_with_spin": false, "rise_in_the_cell's_pressure_from_start_to_top_GPa": -0.03, "estimated_change_at_a_relaxed_volume_eV": {"barrier": 0.0}}}, {"hop": 2, "cell": 1, "between_sites_of": "Ti", "substitution_energy_eV": {"r²SCAN": 4.13, "PBEsol": 4.08, "RPBE": 3.83}, "activation_over_the_host's_own_atom_eV": {"r²SCAN": -0.87, "PBEsol": -0.75, "RPBE": -0.67}, "barrier_of_the_host's_own_atom_eV": {"r²SCAN": 0.71, "PBEsol": 0.8, "RPBE": 0.75}, "vacancy's_formation_energy_with_no_guest_eV": {"r²SCAN": 2.74, "PBEsol": 3.13, "RPBE": 2.19}, "in_r²SCAN": {"with_no_vacancy": {"distance_from_the_site_Å": 0.4, "neighbours": {"N": {"count": 3, "shortest_Å": 2.01, "mean_Å": 2.12}, "Ti": {"count": 7, "shortest_Å": 2.52, "mean_Å": 2.82}}, "charge_e": 0.96, "volume_Å³": 11.1, "moment_μB": 0.0, "cell's_moment_μB": 1.1}, "at_the_start": {"neighbours": {"N": {"count": 5, "shortest_Å": 1.97, "mean_Å": 2.1}, "Ti": {"count": 6, "shortest_Å": 2.66, "mean_Å": 2.9}}, "charge_e": 1.58, "volume_Å³": 9.0, "moment_μB": 0.0, "cell's_moment_μB": 0.9, "atoms_near": "N 0.06 -1.90 -0.50; N -1.63 0.21 -1.13; N 1.85 0.24 -0.76; N -1.19 0.00 1.79; N -0.01 2.32 0.48; Ti -2.06 -1.60 -0.52; Ti -1.33 2.10 -1.05; Ti 1.59 2.17 -0.93; Ti 2.14 -1.92 -0.65; N 2.07 0.26 2.10; Ti 0.38 0.01 2.99; Ti -1.39 2.05 2.05; N 0.40 -2.05 2.53; O -0.04 2.48 -2.34; Ti 3.39 0.25 0.54; Ti 0.05 -3.36 0.90; Ti -1.63 -1.80 2.63"}, "at_the_top": {"neighbours": {"N": {"count": 5, "shortest_Å": 1.97, "mean_Å": 2.08}, "Ti": {"count": 6, "shortest_Å": 2.68, "mean_Å": 2.92}}, "charge_e": 1.65, "volume_Å³": 8.7, "moment_μB": 0.0, "cell's_moment_μB": 1.2, "atoms_near": "N 1.89 0.12 -0.56; N -1.65 0.18 -1.12; N 0.04 -1.96 -0.45; N -1.24 -0.13 1.81; N -0.07 2.15 0.44; Ti -2.06 -1.65 -0.47; Ti -1.17 2.06 -1.37; O 0.41 1.81 -2.26; Ti 2.10 -2.00 -0.60; Ti 1.67 2.38 -0.76; N 2.06 0.16 2.19; Ti 0.35 -0.09 3.02; Ti -1.40 1.92 2.00; N 0.39 -2.16 2.56; Ti 3.37 0.15 0.59; Ti 0.02 -3.47 0.93; Ti 1.61 2.48 2.04"}, "moving_most_across_the_top": "Ti, 3.0 Å from the guest", "at_the_end": {"neighbours": {"N": {"count": 4, "shortest_Å": 1.92, "mean_Å": 2.01}, "O": {"count": 1, "shortest_Å": 2.04, "mean_Å": 2.04}, "Ti": {"count": 6, "shortest_Å": 2.87, "mean_Å": 2.93}}, "charge_e": 1.75, "volume_Å³": 8.7, "moment_μB": 0.0, "cell's_moment_μB": 0.5}, "jump_Å": 1.89, "neighbours_left_behind": 4, "other_atoms_that_moved_over_1_Å": [], "band": [[0.0, 0.0], [0.0, 0.04], [0.1, 0.0], [0.1, 0.1], [0.4, 0.06], [0.9, -0.15], [1.5, -0.93], [1.8, -1.29], [1.9, -1.51]], "moved_with_spin": false, "rise_in_the_cell's_pressure_from_start_to_top_GPa": -0.27, "estimated_change_at_a_relaxed_volume_eV": {"barrier": 0.01}}}, {"hop": 3, "cell": 2, "between_sites_of": "Ti", "no_barrier": "The guest hardly rests at its start, as its path rises by under 0.05 eV, on the band or in the single points.", "no_binding": "The pair falls from its start with hardly any barrier, so that is no resting place.", "substitution_energy_eV": {"r²SCAN": 3.59, "PBEsol": 3.64, "RPBE": 3.43}, "barrier_of_the_host's_own_atom_eV": {"r²SCAN": 0.88, "PBEsol": 0.92, "RPBE": 0.84}, "vacancy's_formation_energy_with_no_guest_eV": {"r²SCAN": 2.26, "PBEsol": 2.71, "RPBE": 1.71}, "in_r²SCAN": {"with_no_vacancy": {"distance_from_the_site_Å": 0.2, "neighbours": {"N": {"count": 3, "shortest_Å": 1.91, "mean_Å": 1.95}, "O": {"count": 1, "shortest_Å": 1.93, "mean_Å": 1.93}, "Ti": {"count": 8, "shortest_Å": 2.63, "mean_Å": 2.97}}, "charge_e": 1.59, "volume_Å³": 8.7, "moment_μB": 0.0}, "at_the_start": {"neighbours": {"N": {"count": 4, "shortest_Å": 1.92, "mean_Å": 2.05}, "O": {"count": 1, "shortest_Å": 2.05, "mean_Å": 2.05}, "Ti": {"count": 5, "shortest_Å": 2.75, "mean_Å": 2.92}}, "charge_e": 1.64, "volume_Å³": 9.2, "moment_μB": 0.0, "cell's_moment_μB": 0.6, "atoms_near": "N 0.73 1.21 -1.29; N -0.25 -0.70 1.80; O -0.87 -1.69 -0.77; N 1.95 -0.75 -0.05; N -2.11 0.71 0.22; Ti 1.45 -1.79 1.52; Ti -1.75 0.55 2.08; Ti 1.89 -0.57 -2.13; Ti -2.76 -0.98 -0.69; N -1.88 0.13 -2.48; Ti -0.47 1.41 -2.81; Ti 0.01 3.24 -0.64; Ti -0.75 -1.51 -2.90; Ti -1.20 -2.80 1.65; Ti 0.84 0.27 3.40; Ti -2.83 1.63 -1.45; N 1.62 1.89 2.58"}}}, {"hop": 4, "cell": 3, "between_sites_of": "Ti", "no_barrier": "The guest hardly rests at its start, as its path rises by under 0.05 eV, on the band or in the single points.", "no_binding": "The guest's places with and without the vacancy are 1.0 Å apart, so the difference between two sites might count as binding.", "doubts": ["At the start, the guest lies over 1 Å from its place in the hop of the host's own atom."], "substitution_energy_eV": {"r²SCAN": 4.19, "PBEsol": 4.23, "RPBE": 3.96}, "barrier_of_the_host's_own_atom_eV": {"r²SCAN": 0.94, "PBEsol": 1.1, "RPBE": 1.04}, "vacancy's_formation_energy_with_no_guest_eV": {"r²SCAN": 1.98, "PBEsol": 2.32, "RPBE": 1.37}, "in_r²SCAN": {"with_no_vacancy": {"distance_from_the_site_Å": 0.3, "neighbours": {"N": {"count": 3, "shortest_Å": 1.94, "mean_Å": 2.0}, "Ti": {"count": 8, "shortest_Å": 2.53, "mean_Å": 2.84}}, "charge_e": 1.05, "volume_Å³": 10.0, "moment_μB": 0.0}, "at_the_start": {"neighbours": {"N": {"count": 3, "shortest_Å": 1.81, "mean_Å": 1.88}, "Ti": {"count": 4, "shortest_Å": 2.71, "mean_Å": 2.88}}, "charge_e": 1.58, "volume_Å³": 10.3, "moment_μB": 0.0, "cell's_moment_μB": 1.2, "atoms_near": "N 1.78 0.33 -0.17; N -1.79 0.35 -0.26; N 0.18 -1.38 1.44; Ti -2.09 -1.71 0.20; Ti 2.21 -1.40 0.79; O -0.91 -2.20 -1.37; N 0.29 2.75 -0.05; Ti -1.45 2.35 -0.99; O -0.65 1.37 -2.58; Ti 2.10 2.29 0.48; O 1.65 -1.28 -2.50; N -1.11 1.06 2.89; Ti -2.72 0.91 1.63; Ti -0.45 2.69 1.91; N 1.46 1.92 2.36; Ti -1.10 -0.99 3.06; Ti 2.98 0.23 -1.74; O -2.21 2.67 0.88; N -2.72 -1.17 2.03"}}}], "run_times": ["r²SCAN relaxations and elastic bands in our DFT code, for a hop into a vacancy, 4 runs (119 atoms): 23 to 35 s each on one H200.", "searches for lower electronic states, and single points in r²SCAN, PBEsol and RPBE, in our DFT code, 7 runs (119 to 120 atoms): 40 to 218 s each on one H200.", "a search for paths on the learned potential PET-MAD-S 1.6, 4 runs (119 atoms): 121 to 681 s each on 4 vCPUs (AMD EPYC).", "r²SCAN relaxations and elastic bands in our DFT code, for a hop into a vacancy, 4 runs (119 atoms): 26 to 57 s each on one H100.", "searches for lower electronic states, and single points in r²SCAN, PBEsol and RPBE, in our DFT code, 8 runs (119 to 120 atoms): 59 to 269 s each on one H100.", "r²SCAN relaxations in our DFT code, of a guest on the host's site, 4 runs (120 atoms): 162 to 221 s each on 8 vCPUs (AMD EPYC 9755).", "r²SCAN relaxation of an element's crystal in our DFT code, 2 runs (2 to 4 atoms): 15 to 44 s each on 8 vCPUs (AMD EPYC, AMD EPYC 9755).", "PBEsol relaxation of an element's crystal in our DFT code, 2 runs (2 to 4 atoms): 12 to 45 s each on 8 vCPUs (AMD EPYC).", "RPBE relaxation of an element's crystal in our DFT code, 2 runs (2 to 4 atoms): 12 to 47 s each on 8 vCPUs (AMD EPYC)."]}